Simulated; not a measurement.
{"formula": "CsYP2O7", "space_group": "P2_1/c", "property": "surface energy and band edges", "of": {"face": "(0 1 0)", "termination": "O, with O at 0.65 Å, O at 0.74 Å and O at 0.92 Å beneath it as cut"}, "method": {"name": "r²SCAN on a slab, with HSE06 for the band edges that are marked so", "program": "dft", "known_error": "In our tests on ten faces, ionisation energies were on average 0.4 eV off in HSE06 and 0.8 in r²SCAN, and up to 1.1 and 1.7 too low (MgO), and seven faces' affinities 0.3 and 0.4 eV off on average, and up to 0.9 and 1.2; the surface energy is untested."}, "notes": ["The band edges are the crystal's own, and leave out the face's states in the gap.", "The cut parts a slightly buckled plane of atoms, and a face that ends in the whole plane can have very different values.", "The cut breaks 8.9 Cs–O (3.21 to 3.45 Å) and 5.9 Y–O (2.24 to 2.26 Å) bonds per nm², for the two new faces together.", "The slab is bare and stoichiometric. A learned potential (PET-OMat) chose its cut and starting positions, from which r²SCAN relaxed it, with its middle held. A reconstruction may have been missed.", "The remaining notes are on the crystal's structure and ground state.", "The gap in r²SCAN is typically 20 to 30% too narrow, by our tests."], "caution": "Some of these results are doubtful; see the notes after them.", "values": {"surface_energy_J_per_m2": 0.87, "ionisation_energy_eV": 7.39, "electron_affinity_eV": 1.49, "ionisation_energy_hse06_eV": 8.22, "electron_affinity_hse06_eV": 1.28, "gap_at_face_eV": 4.44, "filled_surface_states_above_valence_top_eV": 0.72, "empty_surface_states_below_conduction_bottom_eV": 0.74, "tensile_surface_stress_averaged_over_directions_N_per_m": 0.2, "outer_atoms_move_out_from_slab_middle_A": {"O": 0.05}}, "structure": {"cell": {"a": 7.927, "b": 10.96, "c": 8.811, "beta": 104.36}, "sites": [["Cs", "4e", 0.1976, 0.1877, 0.0544], ["Y", "4e", 0.2364, 0.5989, 0.2532], ["P", "4e", 0.1305, 0.5977, 0.8214], ["P", "4e", 0.4264, 0.6309, 0.6833], ["O", "4e", 0.0042, 0.5042, 0.728], ["O", "4e", 0.084, 0.7262, 0.7587], ["O", "4e", 0.149, 0.5881, 0.9953], ["O", "4e", 0.319, 0.5633, 0.7938], ["O", "4e", 0.3275, 0.6057, 0.5159], ["O", "4e", 0.395, 0.0716, 0.7722], ["O", "4e", 0.4386, 0.7347, 0.2265]], "relaxed_in": "r²SCAN", "starting_structure": "a calculated one from the Materials Project", "slab": {"atoms": 88, "thickness_A": 21.9, "surface_cell": {"a": 7.93, "b": 8.81, "gamma": 104.4}}}, "ground_state": {"method": "r²SCAN", "program": "dft", "energy_above_hull_meV_per_atom": 0, "magnetic_order": "none"}, "notes_on_the_results": {"notes": ["The surface stress isn't converged with thickness: a thinner slab gives 0.5 N/m.", "Another cut of this face gives 0.84 J/m²."]}, "run_times": {"this_property": ["The learned potential PET-OMat, first guess at the structure, which DFT may not use (44 atoms): 13 s on 4 vCPUs (Intel Xeon).", "The learned potential PET-OMat, screening and relaxations of candidate slabs, 4 runs: from 3.4 min (at most 128 atoms, 1 face) to 20 min (at most 200 atoms, 8 faces) on 16 vCPUs (AMD EPYC), summing to 40 min.", "r²SCAN relaxation in a fixed cell, 8 runs (cell with vacuum): from 43 s (44 atoms, 6 k-points, 8 steps) to 6.8 min (132 atoms, 6 k-points, 10 steps) on 16 vCPUs, summing to 14 min.", "r²SCAN single point, 14 runs: from 8 s (44 atoms, 18 k-points) to 2.0 min (132 atoms, 6 k-points, cell with vacuum) on 16 vCPUs, summing to 8.1 min.", "r²SCAN single point (44 atoms, 4 k-points, cell with vacuum): 35 s on 4 vCPUs (Intel Xeon).", "r²SCAN single point with band energies, 4 runs (cell with vacuum): from 1.8 min (88 atoms, 9 k-points, bands at 20 k-points) to 5.1 min (132 atoms, 6 k-points, bands at 17 k-points) on 16 vCPUs (Intel Xeon), summing to 13 min.", "r²SCAN single point with band energies, 2 runs (44 atoms, bands at 1 k-point): 28 s (8 k-points) and 30 s (12 k-points) on 4 vCPUs (Intel Xeon).", "HSE06 single point (44 atoms, 8 k-points): 37 s on 32 vCPUs (Intel Xeon).", "HSE06 single point, 4 runs (cell with vacuum): from 27 s (44 atoms, 4 k-points) to 3.5 min (88 atoms, 4 k-points) on 16 vCPUs, summing to 7.2 min.", "Together these used 22 vCPU-hours.", "These runs were for 4 cuts of its faces together."]}}